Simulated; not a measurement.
{"formula": "LiGaO2", "space_group": "Pna2_1", "property": "relaxed structure and ground state", "method": {"name": "vdW-DF-cx", "program": "VASP 6.6.1", "in_general": "The crystal is relaxed with density functional theory in VASP, a plane-wave PAW code, using vdW-DF-cx, a nonlocal van der Waals functional, with spin. DFT starts from a learned potential's guess (PET-MAD or PET-OMat) where that lies near the starting structure, and from the starting structure too where the guess goes far. A few collinear magnetic orders are tried wherever a moment survives, and the relaxation keeps the starting symmetry unless such an order lowers it. All this is at 0 K, for perfectly ordered crystals, without zero-point energy, spin–orbit coupling or a Hubbard U. VASP gives the energies, forces and stresses, and our own optimiser moves the atoms and the cell, with the stress corrected for the finite cutoff."}, "structure": {"cell": {"a": 5.421, "b": 6.401, "c": 5.043}, "sites": [["Li", "4a", 0.082, 0.1242, 0], ["Ga", "4a", 0.0819, 0.6261, -0.0043], ["O", "4a", 0.0699, 0.6137, 0.6256], ["O", "4a", 0.0911, 0.137, 0.6057]], "relaxed_in": "vdW-DF-cx", "starting_structure": "a measured one from the Crystallography Open Database", "before_relaxation": {"space_group": "Pna2_1", "cell": {"a": 5.395, "b": 6.367, "c": 5.005}, "sites": [["Li", "4a", 0.082, 0.128, 0], ["Ga", "4a", 0.0823, 0.6263, 0.01], ["O", "4a", 0.0682, 0.6117, 0.6405], ["O", "4a", 0.0931, 0.1376, 0.6163]]}}, "values": {"volume_Å3_per_atom": 10.94, "density_g_per_cm3": 4.12, "formation_energy_eV_per_atom": -2.087, "band_gap_eV": 3.28, "least_direct_gap_eV": 3.28, "magnetic_order": "none"}, "measured": ["Measured at an unlisted temperature: a = 5.395 Å, b = 6.367 Å and c = 5.005 Å (Inorganic Materials (USSR) 37, 281, 2001; COD 1526802). The relaxed volume is 1.8% larger. In the measured cell, the relaxed fractional coordinates put every atom within 0.06 Å of its measured place."], "notes_on_the_results": {"notes": ["Relaxed LiGaO₂: space group Pna2_1, 16 atoms in the primitive cell, 10.94 Å³ per atom, 4.12 g/cm³", "Neighbours: Li has 4 O (1 at 1.97 and 3 at 1.99 Å) [LiO₄ tetrahedron, angles 107 to 116°]. Ga has 4 O (2 at 1.86 and 2 at 1.87 Å) [GaO₄ tetrahedron]. O1 has 2 Ga at 1.86 and 1.87 Å and 2 Li at 1.97 and 1.99 Å. O2 has 2 Ga at 1.86 and 1.87 Å and 2 Li at 1.99 Å. The shortest Li–Ga distance is 3.09 Å, Li–Li 3.11 Å and Ga–Ga 3.12 Å.", "Formation energy: −2.087 eV per atom, from bcc Li (space group Im-3m), α-Ga (space group Cmce) and O₂ molecules.", "Magnetism: no moments survive from a start with parallel spins.", "Band gap (vdW-DF-cx): 3.28 eV, direct, at Γ."]}, "run_times": {"this_calculation": ["VASP, vdW-DF-cx single point, 2 runs (16 atoms): 39 s (36 k-points, spin-polarised, light settings) and 53 s (120 k-points) on 32 vCPUs (Intel Xeon).", "The learned potential PET-OMat, finite-difference Hessian to precondition DFT's relaxation (16 atoms): 9 s on 4 vCPUs (AMD EPYC).", "VASP, vdW-DF-cx relaxation (16 atoms, 36 k-points, 3 steps): 86 s on 32 vCPUs (AMD EPYC).", "VASP, vdW-DF-cx single point with band energies (16 atoms, 54 k-points, bands at 97 k-points): 85 s on 32 vCPUs (AMD EPYC).", "Together these used 2.3 vCPU-hours."]}}